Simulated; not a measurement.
{"formula": "Bi(HSeO3)(SeO3)", "space_group": "Cc", "property": "band gap", "method": {"name": "HSE06, without phonons or spin–orbit coupling, but for the values that name the coupling", "program": "dft", "known_error": "In our tests on 56 compounds of Tl, Pb or Bi, HSE06 without spin–orbit coupling missed the measured gap by 0.5 eV on average, and was usually too wide."}, "notes": ["HSE06's band edges were sought on its k-mesh, at points where the ground state's bands lie at or near their edges, and where its own levels pointed to a narrower gap. So a place that symmetry doesn't fix is usually taken from those bands, and is only rough.", "The change that spin–orbit coupling makes to the gap is from HSE06 made self-consistent with it.", "In our tests on 16 gaps under 4 eV, HSE06 with the coupling was 0.2 eV narrower than measured on average, and it can be 1 eV narrower in an ionic crystal.", "Coordinates of k are in the reciprocal axes of the conventional cell."], "caution": "The crystal's structure or ground state is in some doubt; see the notes after the results.", "structure": {"cell": {"a": 5.483, "b": 7.547, "c": 13.939, "beta": 89.24}, "sites": [["Bi", "4a", 0, 0.1936, 0], ["H", "4a", -0.0843, 0.1082, 0.7994], ["Se", "4a", 0.456, 0.0667, 0.1404], ["Se", "4a", 0.478, 0.3081, 0.822], ["O", "4a", 0.2599, 0.2468, 0.3576], ["O", "4a", 0.2215, 0.3257, 0.6235], ["O", "4a", 0.3267, 0.3543, 0.9256], ["O", "4a", 0.2435, 0.2313, 0.1299], ["O", "4a", 0.4093, -0.0261, 0.0276], ["O", "4a", 0.5592, 0.5278, 0.789]], "relaxed_in": "r²SCAN+rVV10", "starting_structure": "a calculated one from the Materials Project"}, "values": {"band_gap_eV": 4.88, "gap_type": "indirect", "valence_top_at": "zone-boundary point k = (0.5, 0.5, 0.5)", "conduction_bottom_at": "near k = (0.14, 0.57, 0.11)", "least_direct_gap_eV": 4.99, "least_direct_gap_at": "near k = (0.25, 0.63, 0.18)", "band_gap_with_spin_orbit_eV": 4.05, "least_direct_gap_with_spin_orbit_eV": 4.24}, "ground_state": {"method": "r²SCAN+rVV10", "program": "dft", "energy_above_hull_meV_per_atom": 27, "band_gap_eV": 4.01, "band_gap_with_spin_orbit_eV": 3.26, "magnetic_order": "none"}, "notes_on_the_results": {"notes": ["The remaining notes are on the crystal's structure and ground state.", "The crystal's relaxation moved far from the starting structure."]}, "run_times": {"this_property": ["HSE06 single point with band energies, 2 runs (20 atoms): 2.4 min (16 k-points, bands at 5 k-points) and 15 min (30 k-points, bands at 4 k-points) on 16 vCPUs (Intel Xeon).", "HSE06+SOC single point with band energies (20 atoms, 16 k-points, bands at 5 k-points): 6.5 min on 32 vCPUs (AMD EPYC).", "Together these used 8.0 vCPU-hours."]}}